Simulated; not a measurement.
{"formula": "MnAlSi", "space_group": "P4/nmm", "property": "magnetic ground state among collinear orders", "method": {"name": "r²SCAN", "program": "dft", "known_error": "On metals of V to Ni other than oxides and halides in our tests, it told rightly whether a magnet has a net moment or is an antiferromagnet in 82 of 96, made strong magnets' net moments 14% too large on average, and gave moments to 13 of 22 that have no magnetic order. Its competing phases and elements may have used any of our builds. Put on one zero, their energies agreed within 0.13 meV per atom in nine of ten, but about one magnetic run in fifty ended in another state."}, "notes": ["The moments are spins alone, and a site's is that within a sphere whose radius is about 0.4 of its atom's shortest bond.", "The polarisation is averaged over about 0.1 eV.", "Moments that are too large can reverse the polarisation's sign, as they do in iron.", "In our tests r²SCAN made most magnetic metals' net moments too large, a few by over half. A weak moment can be several times too large, and even a large one may not be real."], "caution": "Some of these results are doubtful; see the notes after them.", "values": {"magnetic_order": "ferromagnetic", "kind_of_order_is_decided_in_this_method": true, "net_moment_μB_per_formula_unit": 2.13, "magnetisation_T": 0.6, "site_moments_μB": {"Mn": 2.2, "Al": -0.03, "Si": -0.08}, "spin_polarisation_at_fermi_level_percent": 25, "list_of_orders": [{"order": "parallel spins", "energy_meV_per_magnetic_atom": 0}, {"order": "spins opposed in none of the Mn–Mn pairs at 2.67 Å and half at 5.85 Å", "energy_meV_per_magnetic_atom": 16.1}, {"order": "spins opposed in none of the Mn–Mn pairs at 2.67 Å and all at 5.85 Å", "energy_meV_per_magnetic_atom": 29}, {"order": "spins opposed in 1/4 of the Mn–Mn pairs at 2.67 Å and none at 5.85 Å", "energy_meV_per_magnetic_atom": 92}, {"order": "spins opposed in all of the Mn–Mn pairs at 2.67 Å and none at 5.85 Å", "energy_meV_per_magnetic_atom": 233}]}, "structure": {"origin_choice": 2, "cell": {"a": 3.78, "c": 5.849}, "sites": [["Mn", "2a", 0.75, 0.25, 0], ["Al", "2c", 0.25, 0.25, 0.3111], ["Si", "2c", 0.25, 0.25, 0.7334]], "relaxed_in": "r²SCAN", "starting_structure": "a calculated one from the Alexandria database"}, "ground_state": {"method": "r²SCAN", "program": "dft", "energy_above_hull_meV_per_atom": 40}, "notes_on_the_results": {"notes": ["By their coarse meshes of k-points, the list's energies can be several meV off.", "The crystal lies 40 meV per atom above another structure of this formula, one from our own calculations in space group P4/nmm too but with its atoms arranged differently.", "This is the lowest state found from 16 collinear starts. The list's distances and energies, per Mn, are from rougher runs with fewer k-points, on the structure relaxed from parallel spins. With the two compared states relaxed and with the full k-points, the best other state of short period (spins opposed in none of the pairs at 2.67 Å and all at 5.85 Å) lies 21 meV per Mn higher. An order that turns over less often, as with two layers up and two down, or unevenly, as with one spin in four, lies closer to parallel spins, at +12.7 meV per Mn with the full k-points, but isn't counted as the best other state. The list leaves out further states, from +122 up."]}}